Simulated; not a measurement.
{"formula": "Sc6Rh2Au", "space_group": "Immm", "property": "orbital make-up of the electronic states", "method": {"name": "r²SCAN, with Löwdin's projections of the states", "program": "our DFT code", "known_error": "In our tests on 61 crystals, our DFT code and VASP agreed within 0.05 eV on a centre and 1 point on a share nine times in ten, but another choice of orbitals often changes a share by 10 to 60% of itself, and typically moves a centre by 0.1 eV, or by 0.3 for an early metal's d and 0.7 for a metal's p."}, "notes": ["Our DFT code projects the states on free atoms' orbitals, made orthogonal by Löwdin's method, and our own script averages over energy, so counts and shares are approximate.", "A shell's centre is the mean energy of the middle 80% of its filled states, over all its element's atoms, and its marks are the means around their 10% and 90% points. Its count includes its share of the bonds, so a formally empty shell has one too.", "Energies are from the Fermi level, and states are counted down to −12 eV, or −17 for Sc 3d. A shell may have gaps between its marks, so its centre is a mean and needn't be a level. Weight in a distant band can pull a mark far out, and the centre too.", "Densities of states are of both spins, and are converged to about 5%, except beside narrow peaks and in dips. Those at the Fermi level are averaged over about 0.1 eV, so beside a steep edge they take in its tail.", "The rest of the states lies in shells that aren't named, such as most elements' outer s, or in no orbital, as between the atoms. Most metals' empty p shells aren't projected on, so their neighbours' counts and shares take in part of that weight.", "The d shell of Sc is wide enough to take in part of the neighbours' states, so its weight in the filled states and at the Fermi level can be too high.", "These states are calculated without spin–orbit coupling, which would split Au 5d."], "structure": {"cell": {"a": 8.727, "b": 8.784, "c": 9.547}, "sites": [["Sc", "8l", 0, 0.2014, 0.1686], ["Sc", "8m", 0.3041, 0, 0.2434], ["Sc", "8n", 0.3185, 0.2813, 0], ["Rh", "4e", 0.1648, 0, 0], ["Rh", "4i", 0, 0, 0.3628], ["Au", "2b", 0, 0.5, 0.5], ["Au", "2d", 0.5, 0, 0.5]], "relaxed_in": "r²SCAN", "starting_structure": "a calculated one from the Alexandria database"}, "values": {"filled_shells": {"Sc 3d": {"electrons_per_atom": 1.8, "centre_eV": -1.64, "lower_mark_eV": -4.1, "upper_mark_eV": -0.2}, "Rh 4d": {"electrons_per_atom": 8.5, "centre_eV": -3.01, "lower_mark_eV": -3.9, "upper_mark_eV": -1.8}, "Au 5d": {"electrons_per_atom": 9.5, "centre_eV": -5.1, "lower_mark_eV": -5.6, "upper_mark_eV": -4.4}}, "states_at_the_fermi_level_per_eV_per_atom": 0.83, "mean_states_per_eV_per_atom_in_ranges_from_the_fermi_level": {"−1.5 to 0 eV": 0.68, "−0.3 to 0 eV": 0.85, "0 to 0.3 eV": 0.91, "0 to 1.5 eV": 1.24}, "shares_at_the_fermi_level_percent": {"Sc 3d": 75, "Rh 4d": 5, "Au 5d": 1, "the rest": 20}, "states_at_the_fermi_level_per_eV_per_atom_of_its_element": {"Sc 3d": 0.93, "Rh 4d": 0.17, "Au 5d": 0.075}}, "ground_state": {"method": "r²SCAN", "program": "our DFT code", "energy_above_hull_meV_per_atom": 51, "magnetic_order": "none"}, "notes_on_the_results": {"notes": ["Within 1.5 eV of the Fermi level the density of states, per eV and atom and averaged over about 0.1 eV, is highest (1.79) at +1.25 eV. Within 1.5 eV of the Fermi level it is lowest (0.41) at −1.10 eV."]}, "run_times": {"this_property": ["Our DFT code, r²SCAN single point with density of states (18 atoms, 6×6×6 k-mesh, 11×11×11 k-mesh for the density of states): 71 s on 16 vCPUs (AMD EPYC)."]}}